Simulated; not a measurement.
{"formula": "Nb4Al2CN", "space_group": "P-3m1", "property": "optical response and colour of a metal", "method": {"name": "r²SCAN", "program": "dft", "known_error": "In our tests on 21 metals, its reflectance near 633 nm missed the measured one by 4 percentage points in the median, but by 19 to 28 in copper, TiN and AuAl₂, and in an earlier test by 38 in VN."}, "notes": ["The spectrum is that of independent particles, without local fields or spin–orbit coupling. The free electrons' damping isn't calculated, but taken as 0.1 eV. The transitions between bands are smeared by 0.1 eV, and their lifetimes, which would smooth peaks and dips, are left out.", "A reflectance is a flat surface's at normal incidence, and the colour is that of its mirror reflection in daylight. They and ε are means over polarisations. The film is free-standing and has that mean ε, and the sunlight is AM1.5G. The sphere is far smaller than the wavelength, and a value for a range is a mean over photon energy. The dip is the lowest clear local minimum from 390 to 750 nm, and its place is only rough.", "The lowest plasmon is taken as the first energy at which ε₁ rises through zero with an ε₂ under 2, or under 5 if that zero is sharp. The strongest peak of energy loss can lie far higher. Over 8 eV ε₁ often grazes zero, so the plasmon can be many eV wide, and another zero could have counted. Its energy hasn't been tested against measurement."], "structure": {"cell": {"a": 3.045, "c": 14.195}, "sites": [["Nb", "2d", "1/3", "2/3", 0.0894], ["Nb", "2d", "1/3", "2/3", 0.4059], ["Al", "2d", "1/3", "2/3", 0.751], ["C", "1a", 0, 0, 0], ["N", "1b", 0, 0, 0.5]], "relaxed_in": "r²SCAN", "starting_structure": "a calculated one from the Open Quantum Materials Database"}, "values": {"unscreened_plasma_energy_of_free_electrons_eV": 3.66, "least_unscreened_plasma_energy_over_polarisations_eV": 1.66, "polarisation_of_plasmon_and_onset": "across c", "lowest_plasmon_eV": 18.8, "interband_onset_eV": null, "reflectance_percent": {"450 nm": 46, "550 nm": 48, "633 nm": 53, "650 nm": 54}, "permittivity_at_633_nm": {"ε1": 3.5, "ε2": 20}, "dip_in_reflectance": {"wavelength_nm": 470, "reflectance_percent": 44}, "interband_ε2": {"0.5 eV": 39, "0.75 eV": 28, "1 eV": 26, "1.25 eV": 24, "1.5 eV": 26, "2 eV": 20, "3 eV": 23, "5 eV": 12}, "colour_CIELAB": {"L*": 75, "a*": 3, "b*": 2, "C*": 3}, "sunlight_absorbed_by_an_opaque_piece_percent": 47, "daylight_through_a_10_nm_film_percent": 25, "width_of_hyperbolic_range_eV": 0.0, "absorption_of_a_small_sphere_in_water_um2_per_um3": {"400 to 700 nm": 11, "700 to 1350 nm": 4.4}, "mean_interband_ε2_from_800_to_2500_nm": 27}, "ground_state": {"method": "r²SCAN", "program": "dft", "energy_above_hull_meV_per_atom": 82, "magnetic_order": "none"}, "notes_on_the_results": {"notes": ["The DFT code found the electrons' ground state again for the spectrum, with its own PAW datasets, at the structure that an earlier build had relaxed. The spectrum's ε₁ includes, at each photon energy, the part from the empty bands above those that are summed, and from the atoms' cores where their datasets allow that.", "The free electrons' plasma energy is 3.66 eV (4.3 across c and 1.7 along c). The plasmon is given for light polarised across c, where the crystal conducts best. That polarisation's ε₁ first rises through zero at 0.92 eV, but with an ε₂ of 31 that is too damped to count as a plasmon. The lowest zero that is sharp, or has little loss, is the plasmon at 18.80 eV.", "Up to 8 eV, the mean ε₂ of the transitions between bands has a local peak of 23 at 3.0 eV. For light polarised across c, the ε₂ of the transitions between bands is already over 1 at 0.3 eV, the lowest energy that is looked at, so no onset is given. A clear window, in which it stays under 1 just above the plasmon, is looked for only where the plasmon lies under 5 eV.", "At 633 nm, by axis, ε is −0.71 + 20i across c and 12 + 21i along c. Depending on the polarisation, it reflects 55% across c and 49% along c, a contrast of 5 points by the unrounded values.", "Between 0.5 and 5 eV, a small sphere of it in water absorbs with its most prominent peak at 2.52 eV, where its cross-section for each volume is 13 μm² per μm³ and ε is 3.1 + 16i for the polarisation that absorbs most. By 5 eV that cross-section has risen further, to 39. The sphere's plasmon needs ε₁ near −3.5 and a small ε₂.", "From 5.63 eV to 6.27 eV, ε₁ is negative for one polarisation and positive for another, and that is the widest of several such stretches. But to count as hyperbolic it has to be larger in size than ε₂ in both, and no such range is 0.05 eV wide. Within that stretch it comes nearest at 5.80 eV, where ε is −1.6 + 12i across c and 1.9 + 10i along c."]}, "run_times": {"this_property": ["r²SCAN single point with independent-particle optics (8 atoms, 576 k-points, 57 empty bands, k·p interpolation between the k-points): 16 s on 16 vCPUs (Intel Xeon)."]}}